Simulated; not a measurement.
{"formula": "CaLaCo4B4", "space_group": "P4/mmm", "property": "plasma frequency and Fermi velocity", "method": {"name": "r²SCAN", "program": "The DFT code and BoltzTraP2 26.3.1", "known_error": "In our tests on 28 metals, its plasma frequencies missed the measured ones by 13% in the median and were mostly too high, most of all in the magnets Fe and FeSn, at 1.7 and 2.6 times the measured."}, "notes": ["BoltzTraP2 interpolated the bands from 164 irreducible k-points. The sums over the Fermi surface are at 300 K, without spin–orbit coupling. The plasma frequency is Drude's, unscreened. All electrons are taken to have one mean free path λ, which isn't calculated. Correlations that make electrons heavier are left out.", "The remaining notes are on the crystal's structure and ground state.", "r²SCAN puts the magnetic metals Cr, Fe and Co too low in energy beside many of their compounds, so one that has been made can seem unstable, most of all where that element is among its competing phases."], "structure": {"cell": {"a": 3.567, "c": 10.045}, "sites": [["Ca", "1a", 0, 0, 0], ["La", "1d", 0.5, 0.5, 0.5], ["Co", "4i", 0, 0.5, 0.2436], ["B", "2g", 0, 0, 0.3266], ["B", "2h", 0.5, 0.5, 0.1644]], "relaxed_in": "r²SCAN", "starting_structure": "a guess, made by putting other elements into another crystal's structure, and relaxing or resizing it with learned potentials"}, "values": {"plasma_frequency_eV": 3.12, "rms_fermi_velocity_1e5_m_per_s": 3.8, "resistivity_times_mean_free_path_1e-16_ohm_m2": 20.4, "lowest_plasma_frequency_eV": 2.99, "highest_plasma_frequency_eV": 3.18, "resistivity_times_mean_free_path_along_best_axis_1e-16_ohm_m2": 19.8, "resistivity_times_mean_free_path_along_worst_axis_1e-16_ohm_m2": 21.8}, "ground_state": {"method": "r²SCAN", "program": "dft", "energy_above_hull_meV_per_atom": 3, "magnetic_order": "none"}, "notes_on_the_results": {"notes": ["The plasma frequency is 3.18 eV in the ab plane and 2.99 along c, with a root mean square of 3.12. On their own k-mesh, these sums have 0.33 states per eV and atom at the Fermi level.", "The resistivity times λ is 19.8 × 10⁻¹⁶ Ω m² in the ab plane and 21.8 along c, with a harmonic mean of 20.4."]}, "run_times": {"this_property": ["r²SCAN single point with band energies (10 atoms, 384 k-points, bands at 72 k-points): 18 s on 4 vCPUs (AMD EPYC).", "r²SCAN single point with band energies, 2 runs (10 atoms, 384 k-points): 12 s (bands at 320 k-points) and 15 s (bands at 164 k-points) on 16 vCPUs (AMD EPYC).", "BoltzTraP2, band interpolation and Boltzmann transport, 2 runs (10 atoms, 8 bands): 4 s (72 irreducible k-points) and 4 s (164 irreducible k-points) on 4 vCPUs (Intel Xeon).", "Together these used 8.9 vCPU-minutes."]}}